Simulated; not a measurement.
{"formula": "Ca5(PO4)3F", "space_group": "P6_3/m", "property": "phonon spectrum", "method": {"name": "harmonic phonons by finite displacements in r²SCAN", "program": "The DFT code for the forces and phonopy 4.13 for the interpolation, with our own scripts for the force constants and sums", "known_error": "In our tests of r²SCAN on insulators without moments, the highest optical frequency at Γ, without any longitudinal shift, was typically 1.3% from the measured one (91 crystals) and the entropy at 298 K 1.2% (62), with nine in ten within about 6 and 4%, but one soft polar mode was 30% too low."}, "notes": ["The force constants are from frozen waves at 4 distinct wavevectors, on a superlattice that is at least 13 Å across.", "The LO–TO splitting is from Born charges and ε∞ found by perturbation theory with r²SCAN.", "The sums over the modes are given whether or not the crystal survives to each temperature, and leave out anharmonicity and thermal expansion.", "An instability between the calculated wavevectors could be missed, as could a weak one to a uniform strain.", "The Debye temperature is that of a Debye spectrum with the same mean frequency, and can lie far from the usual one, which rests on the sound waves.", "The dispersion's lines are in the reciprocal axes of the conventional cell, and run from Γ up to the wave that doubles the primitive cell. A point with * is interpolated, which is least sure for the lowest branches, and can make a real mode imaginary. At ζ = 0 the longitudinal modes have their shift for that direction. Only the lowest and the highest modes are listed, and … stands for the rest.", "The remaining notes are on the crystal's structure and ground state.", "The gap in r²SCAN is typically 20 to 30% too narrow, by our tests."], "structure": {"cell": {"a": 9.365, "c": 6.869}, "sites": [["Ca", "4f", "1/3", "2/3", 0.0009], ["Ca", "6h", 0.0053, 0.2478, 0.25], ["P", "6h", 0.3986, 0.3686, 0.25], ["O", "6h", 0.1576, 0.6727, 0.25], ["O", "6h", 0.5333, 0.1225, 0.25], ["O", "12i", 0.0856, 0.3415, 0.5696], ["F", "2a", 0, 0, 0.25]], "relaxed_in": "r²SCAN", "starting_structure": "a measured one from the Crystallography Open Database"}, "values": {"has_imaginary_modes": false, "highest_frequency_cm-1": 1134, "optical_frequencies_at_gamma_cm-1": [32, 32, 78, 89, 99, 99, 101, 101, 114, 114, 135, 135, 138, 138, 138, 148, 150, 150, 157, 160, 167, 170, 170, 171, 184, 185, 185, 189, 189, 195, 205, 209, 209, 213, 213, 216, 219, 219, 224, 230, 230, 234, 235, 237, 237, 237, 237, 242, 242, 263, 263, 269, 269, 272, 272, 275, 275, 285, 285, 289, 289, 291, 291, 301, 312, 312, 315, 315, 319, 419, 425, 425, 427, 427, 441, 441, 447, 458, 458, 468, 476, 554, 555, 555, 565, 565, 569, 569, 572, 580, 582, 582, 592, 592, 597, 600, 606, 610, 610, 957, 958, 959, 959, 961, 961, 1026, 1027, 1027, 1034, 1034, 1038, 1038, 1043, 1046, 1049, 1049, 1059, 1059, 1068, 1081, 1087, 1087, 1134], "frequencies_at_zone_boundary_cm-1": {"M": [30, 69, 70, 71, 77, 81, 95, 102, 111, 111, 115, 116, 124, 126, 129, 130, 132, 135, 141, 145, 146, 156, 156, 161, 167, 167, 172, 172, 184, 185, 186, 188, 194, 195, 198, 204, 204, 209, 210, 212, 219, 223, 227, 227, 230, 231, 232, 243, 244, 244, 249, 253, 256, 256, 261, 265, 272, 281, 283, 284, 288, 290, 294, 294, 294, 306, 308, 308, 324, 332, 333, 367, 418, 419, 423, 431, 438, 441, 443, 444, 457, 457, 470, 474, 554, 555, 556, 565, 565, 570, 571, 573, 573, 582, 587, 590, 592, 601, 603, 610, 612, 614, 956, 956, 959, 961, 962, 962, 1028, 1028, 1028, 1032, 1036, 1039, 1041, 1045, 1050, 1051, 1056, 1060, 1062, 1071, 1077, 1114, 1120, 1132], "L": [78, 78, 86, 86, 93, 93, 103, 103, 109, 109, 118, 118, 123, 123, 133, 133, 146, 146, 152, 152, 161, 161, 164, 164, 175, 175, 180, 180, 187, 187, 195, 195, 200, 200, 205, 205, 207, 207, 214, 214, 218, 218, 225, 225, 228, 228, 241, 241, 245, 245, 256, 256, 259, 259, 263, 263, 271, 271, 277, 277, 281, 281, 288, 288, 292, 292, 299, 299, 319, 319, 330, 330, 427, 427, 435, 435, 444, 444, 447, 447, 450, 450, 467, 467, 561, 561, 562, 562, 565, 565, 572, 572, 576, 576, 588, 588, 603, 603, 604, 604, 607, 607, 956, 956, 960, 960, 962, 962, 1023, 1023, 1028, 1028, 1038, 1038, 1044, 1044, 1052, 1052, 1060, 1060, 1086, 1086, 1092, 1092, 1118, 1118], "A": [81, 81, 81, 81, 92, 92, 96, 96, 96, 96, 121, 121, 121, 121, 137, 137, 151, 151, 151, 151, 156, 156, 170, 170, 170, 170, 175, 175, 190, 190, 196, 196, 196, 196, 213, 213, 216, 216, 216, 216, 219, 219, 229, 229, 229, 229, 229, 229, 248, 248, 253, 253, 253, 253, 272, 272, 272, 272, 278, 278, 285, 285, 285, 285, 285, 285, 312, 312, 312, 312, 323, 323, 429, 429, 429, 429, 446, 446, 448, 448, 448, 448, 464, 464, 560, 560, 560, 560, 571, 571, 571, 571, 572, 572, 597, 597, 602, 602, 602, 602, 605, 605, 958, 958, 960, 960, 960, 960, 1026, 1026, 1026, 1026, 1041, 1041, 1042, 1042, 1042, 1042, 1083, 1083, 1083, 1083, 1087, 1087, 1112, 1112]}, "dispersion_cm-1": {"(ζ, 0, 0)": {"ζ = 0": [0, 0, 0, 32, 32, 78, 89, 99, 101, 101, 108, 114, 114, 135, 135, 138, 138, 138, 148, 150, 150, 157, 160, "…", 1080, 1081, 1087, 1128, 1134], "ζ = 1/4*": [24, 40, 47, 49, 69, 81, 97, 97, 105, 107, 109, 111, 114, 127, 132, "…", 1066, 1080, 1102, 1126, 1133], "ζ = 1/2": [30, 69, 70, 71, 77, 81, 95, 102, 111, 111, 115, 116, 124, 126, 129, "…", 1071, 1077, 1114, 1120, 1132]}, "(ζ, ζ, 0)": {"ζ = 0": [0, 0, 0, 32, 32, 78, 89, 99, 101, 101, 108, 114, 114, 135, 135, 138, 138, 138, 148, 150, 150, 157, 160, "…", 1080, 1081, 1087, 1128, 1134], "ζ = 1/3*": [33, 76, 76, 83, 85, 85, 87, 87, 91, 119, 120, 121, 121, 127, 127, 131, 141, 142, 145, 145, 152, "…", 1061, 1061, 1073, 1073, 1117, 1125, 1125], "ζ = 1/2": [30, 69, 70, 71, 77, 81, 95, 102, 111, 111, 115, 116, 124, 126, 129, "…", 1071, 1077, 1114, 1120, 1132]}, "(0, 0, ζ)": {"ζ = 0": [0, 0, 0, 32, 32, 78, 96, 99, 99, 101, 101, 114, 114, 135, 135, 138, 138, 138, 148, 150, 150, 157, 160, 167, "…", 1068, 1081, 1087, 1087, 1116, 1134], "ζ = 1/4*": [42, 42, 68, 68, 84, 88, 95, 95, 98, 98, 100, 114, 114, 134, 134, 138, 149, 149, 149, 149, 150, 157, 161, 167, "…", 1077, 1083, 1087, 1087, 1114, 1125], "ζ = 1/2": [81, 81, 81, 81, 92, 92, 96, 96, 96, 96, 121, 121, 121, 121, 137, 137, 151, 151, 151, 151, 156, 156, 170, 170, 170, 170, 175, 175, 190, 190, 196, 196, 196, 196, 213, 213, 216, 216, 216, 216, 219, 219, 229, 229, "…", 1041, 1041, 1042, 1042, 1042, 1042, 1083, 1083, 1083, 1083, 1087, 1087, 1112, 1112]}}, "density_of_states": {"bin_width_cm-1": 100, "percent_of_modes": [6, 21, 25, 5, 10, 10, 4, 0, 0, 5, 12, 2]}, "mean_frequency_cm-1": 438, "mean_frequency_by_element_cm-1": {"Ca": 213, "P": 649, "O": 496, "F": 236}, "debye_temperature_of_the_mean_frequency_K": 840, "widest_gap_cm-1": 342, "branch_groups": [{"branches": 72, "range_cm-1": [0, 381], "kinetic_energy_percent": {"O": 42, "Ca": 41}}, {"branches": 12, "range_cm-1": [418, 476], "kinetic_energy_percent": {"O": 97}}, {"branches": 18, "range_cm-1": [553, 614], "kinetic_energy_percent": {"O": 76, "P": 23}}, {"branches": 6, "range_cm-1": [956, 962], "kinetic_energy_percent": {"O": 99}}, {"branches": 18, "range_cm-1": [1021, 1134], "kinetic_energy_percent": {"O": 57, "P": 42}}], "zero_point_energy_meV_per_atom": 81.5, "vibrational_free_energy_meV_per_atom": {"50 K": 81, "100 K": 80, "200 K": 71, "298 K": 55, "600 K": -26, "1000 K": -186}, "vibrational_entropy_J_per_K_mol_atoms": {"50 K": 1.1, "100 K": 4.6, "200 K": 12.1, "298 K": 18.4, "600 K": 32.4, "1000 K": 44.2}, "isochoric_heat_capacity_J_per_K_mol_atoms": {"50 K": 2.7, "100 K": 7.8, "200 K": 14.0, "298 K": 17.5, "600 K": 22.1, "1000 K": 23.8}, "isochoric_specific_heat_at_298_K_J_per_g_K": 0.727, "mean_on_site_force_constant_N_per_m": {"Ca": 126, "P": 1039, "O": 331, "F": 73}, "rms_displacement_along_one_axis_at_298_K_Å": {"Ca": 0.089, "P": 0.07, "O": 0.108, "F": 0.134}, "rms_displacement_along_one_axis_at_0_K_Å": {"Ca": 0.049, "P": 0.04, "O": 0.061, "F": 0.07}, "rms_displacement_by_axis_at_298_K_Å": {"Ca": {"c": 0.078, "perpendicular to c": 0.095}, "P": {"c": 0.071, "perpendicular to c": 0.07}, "O": {"c": 0.106, "perpendicular to c": 0.109}, "F": {"c": 0.189, "perpendicular to c": 0.095}}}, "measured": ["The measured heat capacity is 17.9 J/(K·mol of atoms), at 298 K (assessed by Robie and Hemingway, U.S. Geological Survey Bulletin 2131, 1995).", "The measured standard entropy is 18.47 J/(K·mol of atoms), at 298 K (assessed by Robie and Hemingway, U.S. Geological Survey Bulletin 2131, 1995).", "A measured heat capacity is at constant pressure, and so tends to lie above one at constant volume. It also includes any share of the spins and of the conduction electrons.", "A measured entropy includes any share of the spins and of the conduction electrons, and what expansion adds, which a value at a fixed volume leaves out.", "Measured: Debye temperature 550 K (calorimetric, low-temperature heat capacity).", "Measured: heat capacity 375.93 J/(mol K) (298.15 K).", "Measured: heat capacity 752 J/(mol K) for Ca10(PO4)6F2 (fluorapatite, 298 K).", "Measured: standard entropy 775.7 J/(mol K) for Ca10(PO4)6F2 (apatite, 298.15 K).", "Measured: standard entropy 776 J/(mol K) for Ca10(PO4)6F2 (apatite, 298 K)."], "ground_state": {"method": "r²SCAN", "program": "dft", "energy_above_hull_meV_per_atom": 0, "magnetic_order": "none"}, "notes_on_the_results": {"notes": ["The optical frequencies at Γ are without the shift of the longitudinal modes, which takes none above the highest.", "The zone's boundary is listed only where a wave doubles the cell. The softest mode there has 56% of its kinetic energy on O, 22% on F and 20% on Ca. F moves furthest."]}, "run_times": {"this_property": ["r²SCAN single point (42 atoms, 48 k-points): 32 s on 4 vCPUs (AMD EPYC).", "r²SCAN single point, 107 runs: from 27 s (42 atoms, 48 k-points) to 80 s (84 atoms, 24 k-points) on 16 vCPUs (AMD EPYC), summing to 97 min.", "r²SCAN DFPT permittivity and Born charges with their ground state (42 atoms, 36 k-points, further k-points of its own for the field's response): 40 s on 16 vCPUs (AMD EPYC).", "phonopy, phonon spectrum and thermal properties from given force constants (42 atoms): 36 s on 4 vCPUs (Intel Xeon).", "phonopy, phonon density of states from given force constants (42 atoms): 11 s on 4 vCPUs (Intel Xeon).", "phonopy, phonon dispersion from given force constants (42 atoms): 3 s on 4 vCPUs (Intel Xeon).", "Together these used 26 vCPU-hours."]}}